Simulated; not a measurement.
{"formula": "TlMoO2(PO4)", "space_group": "Fddd", "property": "effective masses", "method": {"name": "r²SCAN without spin–orbit coupling or phonons, as the bare bands' conductivity masses, averaged over each edge's carriers at 300 K", "program": "The DFT code and BoltzTraP2 26.3.1"}, "notes": ["A carrier's mass is the harmonic mean over directions.", "The distance to the next band is the least at one k-point, among the states within 0.1 eV of the edge.", "Spin–orbit coupling on its heavy atoms can change the masses markedly.", "Coordinates of k are in the reciprocal axes of the conventional cell.", "The remaining notes are on the crystal's structure and ground state.", "The gap in r²SCAN is typically 20 to 30% too narrow, by our tests."], "caution": "Some of these results are doubtful; see the notes after them.", "structure": {"origin_choice": 2, "cell": {"a": 10.875, "b": 12.561, "c": 15.825}, "sites": [["Tl", "16e", 0.3295, 0.125, 0.125], ["Mo", "16f", 0.125, 0.4064, 0.125], ["P", "16g", 0.125, 0.125, 0.494], ["O", "32h", 0.0335, 0.0668, 0.4338], ["O", "32h", 0.0588, 0.0415, 0.7035], ["O", "32h", 0.0693, 0.3207, 0.1987]], "relaxed_in": "r²SCAN", "starting_structure": "a measured one from the Crystallography Open Database"}, "values": {"electron_mass_mₑ": 4.0, "electron_masses_by_direction_mₑ": {"along a": 2.6, "along c": 3.8, "along b": 8.9}, "electron_density_of_states_mass_mₑ": 4.1, "effective_density_of_conduction_states_at_300_K_per_cm3": 2.1e+20, "conduction_bottom_at": "Γ", "distance_to_the_next_conduction_band_eV": 0.03, "hole_mass_mₑ": 5.3, "hole_masses_by_direction_mₑ": {"along b": 4.3, "along a": 4.5, "along c": 9.0}, "hole_density_of_states_mass_mₑ": 5.7, "effective_density_of_valence_states_at_300_K_per_cm3": 3.4e+20, "valence_top_at": "near k = (0.78, 0, 0)", "distance_to_the_next_valence_band_eV": 0.0}, "ground_state": {"method": "r²SCAN", "program": "dft", "energy_above_hull_meV_per_atom": 0, "magnetic_order": "none"}, "notes_on_the_results": {"on_the_method": {"known_error": "We have no test on bands as narrow as its electrons' and holes', whose masses depend strongly on the functional, and whose real carriers often hop as small polarons."}}, "run_times": {"this_property": ["r²SCAN single point with band energies, 6 runs (36 atoms, 3×3×3 k-mesh): from 14 s (bands at 24 k-points) to 68 s (bands at 320 k-points) on 16 vCPUs (AMD EPYC), summing to 4.0 min.", "r²SCAN single point with band energies (36 atoms, 3×3×3 k-mesh, bands at 1 k-point): 18 s on 4 vCPUs (AMD EPYC).", "BoltzTraP2, band interpolation and Boltzmann transport (36 atoms, 13 bands, 410 irreducible k-points): 9 s on 4 vCPUs (AMD EPYC).", "Together these used 66 vCPU-minutes."]}}